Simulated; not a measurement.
{"formula": "ZrSn2", "space_group": "Fddd", "property": "plasma frequency and Fermi velocity", "method": {"name": "r²SCAN", "program": "The DFT code and BoltzTraP2 26.3.1", "known_error": "In our tests on 28 metals, its plasma frequencies missed the measured ones by 13% in the median and were mostly too high, most of all in the magnets Fe and FeSn, at 1.7 and 2.6 times the measured."}, "notes": ["BoltzTraP2 interpolated the bands from 280 irreducible k-points. The sums over the Fermi surface are at 300 K, without spin–orbit coupling. The plasma frequency is Drude's, unscreened. All electrons are taken to have one mean free path λ, which isn't calculated. Correlations that make electrons heavier are left out."], "caution": "The crystal's structure or ground state is in some doubt; see the notes after the results.", "structure": {"origin_choice": 2, "cell": {"a": 5.686, "b": 9.666, "c": 9.954}, "sites": [["Zr", "8a", 0.125, 0.125, 0.125], ["Sn", "16f", 0.125, 0.456, 0.125]], "relaxed_in": "r²SCAN", "starting_structure": "a calculated one from the Materials Project"}, "values": {"plasma_frequency_eV": 4.7, "rms_fermi_velocity_1e5_m_per_s": 7.64, "resistivity_times_mean_free_path_1e-16_ohm_m2": 18.0, "lowest_plasma_frequency_eV": 4.61, "highest_plasma_frequency_eV": 4.87, "resistivity_times_mean_free_path_along_best_axis_1e-16_ohm_m2": 16.0, "resistivity_times_mean_free_path_along_worst_axis_1e-16_ohm_m2": 19.3}, "ground_state": {"method": "r²SCAN", "program": "dft", "energy_above_hull_meV_per_atom": 0, "magnetic_order": "none"}, "notes_on_the_results": {"notes": ["The plasma frequency is 4.87 eV along a, 4.62 along c and 4.61 along b, with a root mean square of 4.70.", "The resistivity times λ is 16.0 × 10⁻¹⁶ Ω m² along a, 19.1 along b and 19.3 along c, with a harmonic mean of 18.0.", "The remaining notes are on the crystal's structure and ground state.", "Learned potentials relaxed some other structures of this formula and put them higher, and DFT didn't calculate them, so one may still be lower."]}, "run_times": {"this_property": ["r²SCAN single point with band energies (6 atoms, 7×7×7 k-mesh, bands at 106 k-points): 15 s on 4 vCPUs (Intel Xeon).", "r²SCAN single point with band energies, 2 runs (6 atoms, 7×7×7 k-mesh): 5 s (bands at 280 k-points) and 9 s (bands at 320 k-points) on 16 vCPUs (AMD EPYC).", "BoltzTraP2, band interpolation and Boltzmann transport, 2 runs (6 atoms): 11 s (4 bands, 106 irreducible k-points) and 11 s (5 bands, 280 irreducible k-points) on 4 vCPUs (Intel Xeon).", "Together these used 6.2 vCPU-minutes."]}}